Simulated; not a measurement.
{"formula": "KCa4(BO3)3", "space_group": "Ama2", "property": "point defect", "of": {"defect": "La on Ca's site", "site": ["Ca", "4a", 0, 0, 0.469]}, "method": {"name": "DD-RSH-CAM supercell at one k-point, with the atoms held where r²SCAN left them after a search in PBEsol, and corrected for its size", "program": "VASP 6.6.1, with our DFT code for the band gap and the permittivities, and pydefect 0.10.1 for the correction", "known_error": "Seventeen donors' levels were 0.19 eV from measured ones on average, but the six deeper than 0.1 eV were 0.4 off and the worst 1.7."}, "notes": ["VASP then ran DD-RSH-CAM on four of the defect's structures and on the perfect cell, with the atoms held. Those are the states that were stable in r²SCAN or might become so, with any other spin that lay lowest in PBEsol but that neither of the two could hold, and the hybrid hasn't tested any other charge. The valence-band top is the perfect cell's highest level, moved by r²SCAN's step from its k-point to the true top, and the gap of 8.5 eV is DD-RSH-CAM's by our DFT code. DD-RSH-CAM's share of exact exchange falls from 100% at short range to 33% at long range, which is the inverse of the crystal's electronic permittivity, and is half way between at 0.3 Å.", "Where La has a partly filled d or f shell, its levels are less sure, since its structures and spins come from semilocal functionals, and a hybrid too can misplace such a shell.", "This La has its usual valence at a charge of +1, so at −1 the last electrons may be trapped on the host's atoms beside it. Only the nearest neighbours are listed, so longer bonds may be left out.", "In our tests on nine oxides of Zn, Cd or main-group metals, DD-RSH-CAM's gap was always wider than the measured one, by 0.7 eV on average. So this gap may be too wide, and levels may lie nearer one edge or both than is given.", "The remaining notes are on the crystal's structure and ground state.", "The gap in r²SCAN is typically 20 to 30% too narrow, by our tests."], "caution": "Some of these results are doubtful; see the notes after them.", "structure": {"cell": {"a": 10.602, "b": 11.477, "c": 6.508}, "sites": [["K", "4b", 0.25, 0.0812, 0.0005], ["Ca", "4a", 0, 0, 0.469], ["Ca", "4b", 0.25, 0.3468, 0.2413], ["Ca", "8c", 0.0288, 0.2866, 0.6102], ["B", "4a", 0, 0, 0.8963], ["B", "4b", 0.25, 0.1211, 0.4438], ["B", "4b", 0.25, 0.3267, 0.8184], ["O", "4a", 0, 0, 0.1063], ["O", "4b", 0.25, 0.0342, 0.586], ["O", "4b", 0.25, 0.3523, 0.6134], ["O", "8c", 0.0264, 0.3983, 0.2909], ["O", "8c", 0.1376, 0.1657, 0.3636], ["O", "8c", 0.1379, 0.3087, 0.924]], "relaxed_in": "r²SCAN", "starting_structure": "a measured one from the Crystallography Open Database"}, "values": {"host_band_gap_eV": 8.54, "stable_charges": null, "transition_levels": [{"charges": "+1/-1", "above_valence_band_eV": null, "below_conduction_band_eV": null}]}, "ground_state": {"method": "r²SCAN", "program": "our DFT code", "energy_above_hull_meV_per_atom": 0, "magnetic_order": "none"}, "notes_on_the_results": {"notes": ["Charges from +1 to −1 were calculated, in a supercell of 102 atoms whose images lie 10.6 Å apart. There, at one mean-value k-point, away from Γ, VASP relaxed 13 defect structures with PBEsol, and then, with r²SCAN, the best at each charge that the defect held. A relaxation stops, often at its first step in the second functional, once it is predicted to gain under 4 meV more in the first or 8 meV in the second, and that gain is counted. One that runs out of steps may have up to 50 meV left. The size correction (after Kumagai and Oba) uses a static permittivity of 9 to 25 by axis. Of three sites it is on the one that is lowest at a charge of +1, by 0.39 and 0.49 eV in PBEsol. Its other charges were started only there, and on another site its levels may differ.", "The study in r²SCAN has these doubts. At a charge of 0 the electron settles on La, whose empty 4f levels r²SCAN puts too low, so that charge's energy and levels aren't settled. Whether a charge more negative than 0 is stable isn't known, since that turns on an energy that this method can't give. The hybrid ran only on its structures, so a level beside a charge of 0 isn't settled here either.", "As the Fermi level rises through the gap, the defect's charge seems to go from +1 to −1. (+1/−1) isn't settled, and came out 7.43 eV above the valence-band top and 1.11 eV below the conduction-band bottom. It takes more than one electron at once (negative U), and there the charge 0 lies 0.17 eV higher.", "Counting from the valence-band top, the study from r²SCAN's energies, in HSE06's gap of 6.5 eV, has (+1/0) at 5.20 eV; (0/−1) unsettled at 6.12 eV. That puts (+1/0) 1.29 eV below HSE06's conduction-band bottom. That study's energy at a charge of 0 isn't plain r²SCAN's, whose self-interaction tends to spread a carrier. The trapped electron's energy is taken from its orbital, as calculated in the same structure without that carrier. Not all of that study's levels are settled.", "At a charge of +1, it has 9 O at 2.36 to 2.68 Å and 1 B at 2.87 Å, where Ca had 9 O at 2.36 to 2.79 Å and 1 B at 2.78 Å. At a charge of −1, it has 9 O at 2.40 to 2.84 Å and 2 B at 2.71 to 2.89 Å, where Ca had 9 O at 2.36 to 2.79 Å and 1 B at 2.78 Å, and one B atom has moved 0.7 Å off its site.", "With self-interaction taken out, the study in r²SCAN traps an electron 1.29 eV from the conduction-band bottom, at a charge of 0. Methods can differ by half an eV or more on such a carrier, even on one structure."]}, "run_times": {"this_property": ["Our DFT code, r²SCAN DFPT permittivity and Born charges with their ground state (34 atoms, 24 k-points, further k-points of its own for the field's response): 37 s on 16 vCPUs (Intel Xeon).", "Our DFT code, RPA@r²SCAN dielectric matrix at one q-point with its ground state (34 atoms, 3 k-points, 1,652 empty bands, 150 eV screening cutoff): 72 s on 16 vCPUs (AMD EPYC).", "Our DFT code, DD-RSH-CAM single point (34 atoms, 18 k-points): 71 s on 16 vCPUs (AMD EPYC).", "Our DFT code, DD-RSH-CAM's screened stand-in single point with band energies (34 atoms, 18 k-points, bands at 3 k-points): 3.4 min on 16 vCPUs (AMD EPYC).", "Our DFT code, r²SCAN single point (34 atoms, 24 k-points): 20 s on 4 vCPUs (AMD EPYC).", "Our DFT code, HSE06 single point with band energies (34 atoms, 18 k-points, bands at 3 k-points): 2.5 min on 16 vCPUs (AMD EPYC).", "Our DFT code, r²SCAN single point with band energies (34 atoms, 75 k-points, bands at 4 k-points): 12 s on 16 vCPUs (AMD EPYC).", "Our DFT code, r²SCAN DFPT Γ-point phonons, permittivity and Born charges with their ground state (34 atoms, 24 k-points, further k-points of its own for the field's response): 1.7 min on 16 vCPUs (AMD EPYC).", "pydefect, finite-size charge corrections, 22 runs: 2 to 4 s each on 4 vCPUs, summing to 53 s.", "Its runs, timed or not, include those on the perfect crystal, and the semilocal search for the defect's structures."]}}